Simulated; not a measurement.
{"formula": "AgRhF4", "space_group": "C2/c", "property": "band gap", "method": {"name": "HSE06, without phonons or spin–orbit coupling, but for the values that name the coupling", "program": "dft", "known_error": "In our tests on 13 compounds of Ru, Rh or Os without moments, to which it gave under 2.3 eV, HSE06's gap was always wider than the measured one, by 0.35 eV on average."}, "notes": ["If this gap lies between the filled and the empty d levels of Rh, excitations within that shell can absorb light far below it.", "HSE06's band edges were sought on its k-mesh, at points where the ground state's bands lie at or near their edges, and where its own levels pointed to a narrower gap. So a place that symmetry doesn't fix is usually taken from those bands, and is only rough.", "Coordinates of k are in the reciprocal axes of the conventional cell."], "structure": {"cell": {"a": 7.346, "b": 11.156, "c": 5.335, "beta": 127.99}, "sites": [["Ag", "4e", 0, 0.1803, 0.25], ["Rh", "4e", 0, 0.5668, 0.25], ["F", "8f", 0.1803, 0.3126, 0.7269], ["F", "8f", 0.1916, 0.4417, 0.2253]], "relaxed_in": "r²SCAN", "starting_structure": "a calculated one from the Alexandria database"}, "values": {"band_gap_eV": 3.24, "gap_type": "indirect", "valence_top_at": "near k = (0.1, 0, −0.26)", "conduction_bottom_at": "near k = (0.16, 0.02, 0.39)", "least_direct_gap_eV": 3.38, "least_direct_gap_at": "near k = (0.04, 0, −0.36)", "band_gap_with_spin_orbit_eV": 3.23}, "ground_state": {"method": "r²SCAN", "program": "dft", "energy_above_hull_meV_per_atom": 48, "band_gap_eV": 1.61, "magnetic_order": "none"}, "notes_on_the_results": {"notes": ["The gap with spin–orbit coupling is HSE06's, less the 0.01 eV that the coupling takes from the gap in r²SCAN on this structure.", "The remaining notes are on the crystal's structure and ground state.", "Another structure of this formula, one built by analogy with a form of LiCoF₄, in space group P2_1/c, lies 43 meV per atom below the crystal."]}, "run_times": {"this_property": ["HSE06 single point with band energies (12 atoms, 48 k-points, bands at 5 k-points): 14 s on 16 vCPUs (AMD EPYC).", "r²SCAN+SOC single point with band energies (12 atoms, 48 k-points, with a search for the band edges over many further k-points): 14 s on 16 vCPUs (AMD EPYC).", "Together these used 7.5 vCPU-minutes.", "Of these, the runs added for a study of the band edges with spin–orbit coupling (methods run: r²SCAN+SOC) used 3.7 vCPU-minutes.", "A calculation may also rest on runs that weren't added for it."]}}